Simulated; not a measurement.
{"material": "amorphous Y₀.₈B₀.₂O₁.₅ on 4H-SiC", "family": "amorphous insulators on GaN and silicon carbide", "design": {"channel": "4H-SiC", "host": "Y", "guest": "B", "share": 0.2, "nitrogen": 0}, "what": "one periodic stack of amorphous Y₀.₈B₀.₂O₁.₅ and 4H-SiC(0001), with two interfaces", "formula": "Y32B8C120H24O72Si120", "method": "Quenched from the melt with the learned potential PET-MAD, and partly relaxed in r²SCAN with the channel's inner planes held. The barriers use this stack's line-up, HSE06 edges for the channel, and dielectric-dependent PBE0 edges for the vibrating glass. The channel is two mirrored halves, whose backs are capped with hydrogen and face each other across a gap.", "check_against_measurements": {"summary": "Barriers for holes were compared with 18 photoemission values from three groups, mostly of simple oxides on GaN. A change of insulator within one group's values was 0.63 eV off, against 1.03 eV for predicting no change, but among the metal oxides alone it was hardly better than predicting no change. Barriers for electrons failed the same check (1.6 eV off, no better than no change), and oxynitrides, the interface's own dipole and the other properties are unchecked.", "properties": {"barrier for holes": {"bar": "missed, with an error in a change of 0.63 eV, where 0.5 was allowed and predicting no change gives 1.03", "least_change_taken_as_resolved": "0.65 eV"}}, "failed": {"barrier for electrons": "an error in a change of 1.63 eV, against a bar of 0.50 and 1.60 for predicting no change"}}, "known_limit": "Against 12 measured cases on GaN and SiC, ten of this method's conduction edges were within about 0.8 eV, as often high as low. MgO's was about 3 eV too low, and that of an oxide of Al and Ti 1.5 eV too high. So a change in the barrier for electrons between insulators was no better than predicting none.", "caveats": ["By our own rule, a cell is partly crystallised if its cations' strongest Bragg peak is over half a perfect crystal's. Glassy ones have 0.15 to 0.4 of it, and some lie between.", "The hybrid's gaps of these glasses can miss those of real films by about 2 eV either way. Silica's is 9.9 eV against a measured 8.9 (Afanas'ev and Stesmans, 2000), and MgO's barriers on GaN are 2.3 eV for holes and 0.1 for electrons, against a measured 1.2 and 2.8 (Supardan and colleagues, 2019)."], "quench_ps": 13.8, "partly_crystallised": false, "strongest_bragg_peak_of_the_cations": 0.289, "barriers_ev": {"electrons": 0.758, "holes": 2.202}, "r2scan_gap_at_one_k_point_ev": 1.964, "largest_force_left_ev_angstrom": 0.122, "structure_from_learned_potential": {"lattice_angstrom": [[9.228, 5.328, 0.0], [-9.228, 5.328, 0.0], [0.0, 0.0, 45.041]], "sites_fractional": [["Si", 0.9971, 0.4967, 0.6076], ["Si", 0.1714, 0.833, 0.6076], ["Si", 0.003, 0.9999, 0.6105], ["Si", 0.1692, 0.3368, 0.6099], ["Si", 0.3361, 0.6717, 0.6054], ["Si", 0.3345, 0.1682, 0.6096], ["Si", 0.5024, 0.5037, 0.6092], ["Si", 0.6688, 0.8382, 0.6077], ["Si", 0.4967, 0.9984, 0.6058], ["Si", 0.6648, 0.3314, 0.6097], ["Si", 0.8352, 0.6646, 0.6094], ["Si", 0.832, 0.1645, 0.6091], ["C", 0.165, 0.6647, 0.5935], ["C", 0.3324, 0.0016, 0.5936], ["C", 0.1675, 0.1686, 0.5957], ["C", 0.3347, 0.5021, 0.5949], ["C", 0.5027, 0.8357, 0.5925], ["C", 0.5005, 0.3353, 0.5951], ["C", 0.6699, 0.6695, 0.5952], ["C", 0.8374, 0.0015, 0.5947], ["C", 0.6658, 0.1655, 0.5949], ["C", 0.8316, 0.4981, 0.5945], ["C", 0.0027, 0.8328, 0.596], ["C", 1.0, 0.3313, 0.595], ["Si", 0.1658, 0.6662, 0.552], ["Si", 0.3328, 0.0007, 0.5521], ["Si", 0.1665, 0.1671, 0.5533], ["Si", 0.3334, 0.4997, 0.5526], ["Si", 0.5009, 0.8339, 0.5515], ["Si", 0.5001, 0.3337, 0.5531], ["Si", 0.6673, 0.6669, 0.5529], ["Si", 0.8345, 0.0006, 0.5528], ["Si", 0.6667, 0.1667, 0.5527], ["Si", 0.8326, 0.4996, 0.5527], ["Si", 0.0004, 0.8334, 0.5531], ["Si", 1.0, 0.3324, 0.5529], ["C", 0.1667, 0.5, 0.5387], ["C", 0.3333, 0.8333, 0.5387], ["C", 0.1667, 1.0, 0.5387], ["C", 0.3333, 0.3333, 0.5387], ["C", 0.5, 0.6667, 0.5387], ["C", 0.5, 0.1667, 0.5387], ["C", 0.6667, 0.5, 0.5387], ["C", 0.8333, 0.8333, 0.5387], ["C", 0.6667, 1.0, 0.5387], ["C", 0.8333, 0.3333, 0.5387], ["C", 0.0, 0.6667, 0.5387], ["C", 0.0, 0.1667, 0.5387], ["Si", 0.1667, 0.5, 0.4966], ["Si", 0.3333, 0.8333, 0.4966], ["Si", 0.1667, 1.0, 0.4966], ["Si", 0.3333, 0.3333, 0.4966], ["Si", 0.5, 0.6667, 0.4966], ["Si", 0.5, 0.1667, 0.4966], ["Si", 0.6667, 0.5, 0.4966], ["Si", 0.8333, 0.8333, 0.4966], ["Si", 0.6667, 1.0, 0.4966], ["Si", 0.8333, 0.3333, 0.4966], ["Si", 0.0, 0.6667, 0.4966], ["Si", 0.0, 0.1667, 0.4966], ["C", 0.1667, 0.6667, 0.4826], ["C", 0.3333, 0.0, 0.4826], ["C", 0.1667, 0.1667, 0.4826], ["C", 0.3333, 0.5, 0.4826], ["C", 0.5, 0.8333, 0.4826], ["C", 0.5, 0.3333, 0.4826], ["C", 0.6667, 0.6667, 0.4826], ["C", 0.8333, 0.0, 0.4826], ["C", 0.6667, 0.1667, 0.4826], ["C", 0.8333, 0.5, 0.4826], ["C", 0.0, 0.8333, 0.4826], ["C", 0.0, 0.3333, 0.4826], ["Si", 0.1667, 0.6667, 0.4407], ["Si", 0.3333, 0.0, 0.4407], ["Si", 0.1667, 0.1667, 0.4407], ["Si", 0.3333, 0.5, 0.4407], ["Si", 0.5, 0.8333, 0.4407], ["Si", 0.5, 0.3333, 0.4407], ["Si", 0.6667, 0.6667, 0.4407], ["Si", 0.8333, 0.0, 0.4407], ["Si", 0.6667, 0.1667, 0.4407], ["Si", 0.8333, 0.5, 0.4407], ["Si", 0.0, 0.8333, 0.4407], ["Si", 0.0, 0.3333, 0.4407], ["C", 1.0, 0.5, 0.4269], ["C", 0.1667, 0.8333, 0.4269], ["C", 0.0, 0.0, 0.4269], ["C", 0.1667, 0.3333, 0.4269], ["C", 0.3333, 0.6667, 0.4269], ["C", 0.3333, 0.1667, 0.4269], ["C", 0.5, 0.5, 0.4269], ["C", 0.6667, 0.8333, 0.4269], ["C", 0.5, 1.0, 0.4269], ["C", 0.6667, 0.3333, 0.4269], ["C", 0.8333, 0.6667, 0.4269], ["C", 0.8333, 0.1667, 0.4269], ["Si", 1.0, 0.5, 0.3848], ["Si", 0.1667, 0.8333, 0.3848], ["Si", 0.0, 0.0, 0.3848], ["Si", 0.1667, 0.3333, 0.3848], ["Si", 0.3333, 0.6667, 0.3848], ["Si", 0.3333, 0.1667, 0.3848], ["Si", 0.5, 0.5, 0.3848], ["Si", 0.6667, 0.8333, 0.3848], ["Si", 0.5, 1.0, 0.3848], ["Si", 0.6667, 0.3333, 0.3848], ["Si", 0.8333, 0.6667, 0.3848], ["Si", 0.8333, 0.1667, 0.3848], ["C", 0.1667, 0.6667, 0.3708], ["C", 0.3333, 0.0, 0.3708], ["C", 0.1667, 0.1667, 0.3708], ["C", 0.3333, 0.5, 0.3708], ["C", 0.5, 0.8333, 0.3708], ["C", 0.5, 0.3333, 0.3708], ["C", 0.6667, 0.6667, 0.3708], ["C", 0.8333, 0.0, 0.3708], ["C", 0.6667, 0.1667, 0.3708], ["C", 0.8333, 0.5, 0.3708], ["C", 0.0, 0.8333, 0.3708], ["C", 0.0, 0.3333, 0.3708], ["H", 0.1667, 0.6667, 0.3471], ["H", 0.3333, 0.0, 0.3471], ["H", 0.1667, 0.1667, 0.3471], ["H", 0.3333, 0.5, 0.3471], ["H", 0.5, 0.8333, 0.3471], ["H", 0.5, 0.3333, 0.3471], ["H", 0.6667, 0.6667, 0.3471], ["H", 0.8333, 0.0, 0.3471], ["H", 0.6667, 0.1667, 0.3471], ["H", 0.8333, 0.5, 0.3471], ["H", 0.0, 0.8333, 0.3471], ["H", 0.0, 0.3333, 0.3471], ["Si", 0.0001, 0.5062, 0.9999], ["Si", 0.1625, 0.8316, 0.998], ["Si", 0.0065, 0.0039, 0.9998], ["Si", 0.1697, 0.338, 0.9984], ["Si", 0.3353, 0.6747, 0.9994], ["Si", 0.3357, 0.169, 0.9974], ["Si", 0.4961, 0.5003, 0.0004], ["Si", 0.6649, 0.8341, 0.9981], ["Si", 0.5052, 0.0035, 0.9983], ["Si", 0.6725, 0.3433, 0.0008], ["Si", 0.8294, 0.6699, 0.0005], ["Si", 0.8335, 0.1699, 0.0082], ["C", 0.167, 0.6694, 0.0139], ["C", 0.3343, 0.0007, 0.0115], ["C", 0.1708, 0.1721, 0.0131], ["C", 0.3312, 0.5041, 0.0138], ["C", 0.5033, 0.8381, 0.0135], ["C", 0.5001, 0.3342, 0.0135], ["C", 0.6634, 0.6694, 0.014], ["C", 0.8342, 0.0013, 0.0127], ["C", 0.667, 0.1709, 0.0145], ["C", 0.8367, 0.507, 0.0149], ["C", 0.9994, 0.8354, 0.0139], ["C", 0.0016, 0.3372, 0.0132], ["Si", 0.1668, 0.6678, 0.0556], ["Si", 0.3331, 0.9998, 0.0547], ["Si", 0.1685, 0.1679, 0.0553], ["Si", 0.333, 0.5007, 0.0556], ["Si", 0.5001, 0.8336, 0.0555], ["Si", 0.4994, 0.3332, 0.0555], ["Si", 0.6656, 0.667, 0.0557], ["Si", 0.8331, 0.9989, 0.0563], ["Si", 0.6656, 0.167, 0.0568], ["Si", 0.8342, 0.502, 0.0562], ["Si", 0.0005, 0.8335, 0.0557], ["Si", 0.0013, 0.3349, 0.0565], ["C", 0.1667, 0.5, 0.0698], ["C", 0.3333, 0.8333, 0.0698], ["C", 0.1667, 1.0, 0.0698], ["C", 0.3333, 0.3333, 0.0698], ["C", 0.5, 0.6667, 0.0698], ["C", 0.5, 0.1667, 0.0698], ["C", 0.6667, 0.5, 0.0698], ["C", 0.8333, 0.8333, 0.0698], ["C", 0.6667, 1.0, 0.0698], ["C", 0.8333, 0.3333, 0.0698], ["C", 0.0, 0.6667, 0.0698], ["C", 0.0, 0.1667, 0.0698], ["Si", 0.1667, 0.5, 0.1118], ["Si", 0.3333, 0.8333, 0.1118], ["Si", 0.1667, 1.0, 0.1118], ["Si", 0.3333, 0.3333, 0.1118], ["Si", 0.5, 0.6667, 0.1118], ["Si", 0.5, 0.1667, 0.1118], ["Si", 0.6667, 0.5, 0.1118], ["Si", 0.8333, 0.8333, 0.1118], ["Si", 0.6667, 1.0, 0.1118], ["Si", 0.8333, 0.3333, 0.1118], ["Si", 0.0, 0.6667, 0.1118], ["Si", 0.0, 0.1667, 0.1118], ["C", 0.1667, 0.6667, 0.1258], ["C", 0.3333, 0.0, 0.1258], ["C", 0.1667, 0.1667, 0.1258], ["C", 0.3333, 0.5, 0.1258], ["C", 0.5, 0.8333, 0.1258], ["C", 0.5, 0.3333, 0.1258], ["C", 0.6667, 0.6667, 0.1258], ["C", 0.8333, 0.0, 0.1258], ["C", 0.6667, 0.1667, 0.1258], ["C", 0.8333, 0.5, 0.1258], ["C", 0.0, 0.8333, 0.1258], ["C", 0.0, 0.3333, 0.1258], ["Si", 0.1667, 0.6667, 0.1677], ["Si", 0.3333, 0.0, 0.1677], ["Si", 0.1667, 0.1667, 0.1677], ["Si", 0.3333, 0.5, 0.1677], ["Si", 0.5, 0.8333, 0.1677], ["Si", 0.5, 0.3333, 0.1677], ["Si", 0.6667, 0.6667, 0.1677], ["Si", 0.8333, 0.0, 0.1677], ["Si", 0.6667, 0.1667, 0.1677], ["Si", 0.8333, 0.5, 0.1677], ["Si", 0.0, 0.8333, 0.1677], ["Si", 0.0, 0.3333, 0.1677], ["C", 1.0, 0.5, 0.1816], ["C", 0.1667, 0.8333, 0.1816], ["C", 0.0, 0.0, 0.1816], ["C", 0.1667, 0.3333, 0.1816], ["C", 0.3333, 0.6667, 0.1816], ["C", 0.3333, 0.1667, 0.1816], ["C", 0.5, 0.5, 0.1816], ["C", 0.6667, 0.8333, 0.1816], ["C", 0.5, 1.0, 0.1816], ["C", 0.6667, 0.3333, 0.1816], ["C", 0.8333, 0.6667, 0.1816], ["C", 0.8333, 0.1667, 0.1816], ["Si", 1.0, 0.5, 0.2236], ["Si", 0.1667, 0.8333, 0.2236], ["Si", 0.0, 0.0, 0.2236], ["Si", 0.1667, 0.3333, 0.2236], ["Si", 0.3333, 0.6667, 0.2236], ["Si", 0.3333, 0.1667, 0.2236], ["Si", 0.5, 0.5, 0.2236], ["Si", 0.6667, 0.8333, 0.2236], ["Si", 0.5, 1.0, 0.2236], ["Si", 0.6667, 0.3333, 0.2236], ["Si", 0.8333, 0.6667, 0.2236], ["Si", 0.8333, 0.1667, 0.2236], ["C", 0.1667, 0.6667, 0.2376], ["C", 0.3333, 0.0, 0.2376], ["C", 0.1667, 0.1667, 0.2376], ["C", 0.3333, 0.5, 0.2376], ["C", 0.5, 0.8333, 0.2376], ["C", 0.5, 0.3333, 0.2376], ["C", 0.6667, 0.6667, 0.2376], ["C", 0.8333, 0.0, 0.2376], ["C", 0.6667, 0.1667, 0.2376], ["C", 0.8333, 0.5, 0.2376], ["C", 0.0, 0.8333, 0.2376], ["C", 0.0, 0.3333, 0.2376], ["H", 0.1667, 0.6667, 0.2614], ["H", 0.3333, 0.0, 0.2614], ["H", 0.1667, 0.1667, 0.2614], ["H", 0.3333, 0.5, 0.2614], ["H", 0.5, 0.8333, 0.2614], ["H", 0.5, 0.3333, 0.2614], ["H", 0.6667, 0.6667, 0.2614], ["H", 0.8333, 0.0, 0.2614], ["H", 0.6667, 0.1667, 0.2614], ["H", 0.8333, 0.5, 0.2614], ["H", 0.0, 0.8333, 0.2614], ["H", 0.0, 0.3333, 0.2614], ["O", 0.1688, 0.3486, 0.9621], ["O", 0.7624, 0.5879, 0.8963], ["Y", 0.9319, 0.6223, 0.9305], ["B", 0.6024, 0.3686, 0.7171], ["O", 0.3567, 0.3871, 0.8734], ["O", 0.7375, 0.5278, 0.7838], ["Y", 0.6846, 0.3106, 0.8003], ["Y", 0.2216, 0.176, 0.7477], ["Y", 0.1947, 0.506, 0.7931], ["Y", 0.3842, 0.331, 0.6778], ["B", 0.8782, 0.2852, 0.9061], ["O", 0.9855, 0.1142, 0.7593], ["Y", 0.3093, 0.0624, 0.8218], ["O", 0.624, 0.624, 0.8473], ["O", 0.9768, 0.4665, 0.7754], ["O", 0.6708, 0.8383, 0.9613], ["O", 0.6944, 0.3538, 0.9658], ["O", 0.5298, 0.3636, 0.9155], ["O", 0.1415, 0.8175, 0.962], ["O", 0.546, 0.1621, 0.8782], ["O", 0.0144, 0.0077, 0.9642], ["Y", 0.8932, 0.0071, 0.927], ["O", 0.0151, 0.9374, 0.8358], ["O", 0.7405, 0.1438, 0.7793], ["B", 0.344, 0.8392, 0.6541], ["B", 0.3362, 0.9967, 0.7481], ["Y", 0.9562, 0.6706, 0.7718], ["O", 0.9601, 0.6938, 0.8432], ["O", 0.674, 0.8893, 0.8189], ["O", 0.1752, 0.4995, 0.8433], ["O", 0.8206, 0.1004, 0.7076], ["O", 0.337, 0.1689, 0.6455], ["O", 0.4819, 0.493, 0.9647], ["Y", 0.0045, 0.1685, 0.6752], ["Y", 0.6618, 0.0457, 0.8567], ["Y", 0.8248, 0.478, 0.6769], ["O", 0.5038, 0.5147, 0.6455], ["O", 0.3402, 0.7035, 0.6414], ["O", 0.2091, 0.9525, 0.7319], ["Y", 0.6368, 0.9985, 0.6764], ["Y", 0.6376, 0.6314, 0.9319], ["B", 0.0346, 0.8211, 0.8281], ["O", 0.7815, 0.1388, 0.9111], ["O", 0.6643, 0.8494, 0.6439], ["O", 0.1257, 0.1485, 0.9078], ["O", 0.126, 0.8356, 0.8053], ["O", 0.3213, 0.7128, 0.7764], ["O", 0.8367, 0.659, 0.6461], ["Y", 0.6422, 0.6641, 0.7974], ["Y", 0.8315, 0.7813, 0.8704], ["O", 0.885, 0.8201, 0.7033], ["O", 0.2239, 0.2339, 0.8134], ["Y", 0.4985, 0.8457, 0.9258], ["O", 0.4589, 0.2876, 0.7241], ["O", 0.3962, 0.9945, 0.9137], ["O", 0.8287, 0.3807, 0.9076], ["O", 0.8242, 0.154, 0.6456], ["Y", 0.1761, 0.5298, 0.9333], ["Y", 0.8886, 0.2679, 0.7446], ["O", 0.7042, 0.8341, 0.9034], ["Y", 0.4175, 0.745, 0.73], ["O", 0.7176, 0.3442, 0.7212], ["O", 0.3493, 0.8251, 0.6851], ["O", 0.2092, 0.3929, 0.75], ["Y", 0.9884, 0.5128, 0.8637], ["Y", 0.5907, 0.4043, 0.8683], ["Y", 0.8052, 0.9085, 0.7362], ["O", 0.1754, 0.3496, 0.6468], ["O", 0.4874, 0.8473, 0.8757], ["O", 0.2861, 0.0288, 0.8709], ["Y", 0.9042, 0.0298, 0.8052], ["Y", 0.6006, 0.213, 0.9301], ["O", 0.6311, 0.4856, 0.6974], ["O", 0.519, 0.067, 0.8212], ["O", 0.5367, 0.0187, 0.9627], ["O", 0.5961, 0.7855, 0.7607], ["Y", 0.5332, 0.931, 0.7875], ["O", 0.611, 0.8163, 0.7023], ["O", 0.0047, 0.5077, 0.9638], ["O", 0.0671, 0.3771, 0.707], ["O", 0.0217, 0.3409, 0.8976], ["O", 0.32, 0.5244, 0.7054], ["O", 0.4023, 0.5956, 0.9137], ["O", 0.4745, 0.314, 0.8197], ["O", 0.0351, 0.6455, 0.6973], ["Y", 0.4185, 0.6188, 0.8635], ["O", 0.3336, 0.1677, 0.9605], ["O", 0.4693, 0.971, 0.6424], ["O", 0.9671, 0.8477, 0.9117], ["O", 0.2029, 0.832, 0.6445], ["B", 0.1995, 0.4265, 0.7214], ["O", 0.993, 0.4911, 0.6439], ["Y", 0.0977, 0.8743, 0.6876], ["Y", 0.1711, 0.5723, 0.6749], ["B", 0.4071, 0.0554, 0.8857], ["O", 0.0068, 0.9969, 0.6469], ["O", 0.3514, 0.0859, 0.7721], ["Y", 0.6831, 0.6971, 0.6742], ["O", 0.8645, 0.8217, 0.7779], ["O", 0.4402, 0.9605, 0.7421], ["O", 0.34, 0.694, 0.9633], ["O", 0.903, 0.1379, 0.8462], ["O", 0.8108, 0.6645, 0.9646], ["O", 0.7709, 0.3734, 0.8429], ["O", 0.6675, 0.3268, 0.6455], ["B", 0.368, 0.3497, 0.8133], ["Y", 0.1834, 0.9798, 0.9276], ["O", 0.1085, 0.6422, 0.903], ["Y", 0.1247, 0.2513, 0.8644], ["Y", 0.328, 0.3374, 0.9278], ["O", 0.3988, 0.4857, 0.8048], ["O", 0.1782, 0.1724, 0.701]]}, "structure_after_r2scan": {"lattice_angstrom": [[9.228, 5.328, 0.0], [-9.228, 5.328, 0.0], [0.0, 0.0, 45.041]], "sites_fractional": [["Si", 0.9967, 0.4958, 0.6075], ["Si", 0.1708, 0.8318, 0.6076], ["Si", 0.002, 0.9986, 0.6104], ["Si", 0.1681, 0.3358, 0.6098], ["Si", 0.3354, 0.6704, 0.6053], ["Si", 0.3332, 0.1667, 0.6096], ["Si", 0.501, 0.5021, 0.6092], ["Si", 0.6679, 0.8368, 0.6076], ["Si", 0.4959, 0.9974, 0.6059], ["Si", 0.6637, 0.3305, 0.6098], ["Si", 0.835, 0.6638, 0.6095], ["Si", 0.8308, 0.1634, 0.6092], ["C", 0.1645, 0.6639, 0.5935], ["C", 0.3319, 0.0006, 0.5937], ["C", 0.1666, 0.1675, 0.5957], ["C", 0.3341, 0.5013, 0.595], ["C", 0.502, 0.8347, 0.5926], ["C", 0.4994, 0.334, 0.5953], ["C", 0.6691, 0.6682, 0.5954], ["C", 0.8363, 0.0004, 0.5948], ["C", 0.6649, 0.1647, 0.5951], ["C", 0.8311, 0.4974, 0.5946], ["C", 0.0022, 0.832, 0.5961], ["C", 0.999, 0.3304, 0.5951], ["Si", 0.1656, 0.6659, 0.552], ["Si", 0.3328, 0.0005, 0.5522], ["Si", 0.1664, 0.1669, 0.5534], ["Si", 0.3332, 0.4996, 0.5527], ["Si", 0.5008, 0.8337, 0.5516], ["Si", 0.4999, 0.3335, 0.5532], ["Si", 0.6672, 0.6667, 0.553], ["Si", 0.8345, 0.0004, 0.5529], ["Si", 0.6664, 0.1664, 0.5528], ["Si", 0.8324, 0.4994, 0.5528], ["Si", 0.0004, 0.8331, 0.5532], ["Si", 0.9998, 0.3321, 0.5529], ["C", 0.1667, 0.5, 0.5387], ["C", 0.3333, 0.8333, 0.5387], ["C", 0.1667, 1.0, 0.5387], ["C", 0.3333, 0.3333, 0.5387], ["C", 0.5, 0.6667, 0.5387], ["C", 0.5, 0.1667, 0.5387], ["C", 0.6667, 0.5, 0.5387], ["C", 0.8333, 0.8333, 0.5387], ["C", 0.6667, 1.0, 0.5387], ["C", 0.8333, 0.3333, 0.5387], ["C", 0.0, 0.6667, 0.5387], ["C", 0.0, 0.1667, 0.5387], ["Si", 0.1667, 0.5, 0.4966], ["Si", 0.3333, 0.8333, 0.4966], ["Si", 0.1667, 1.0, 0.4966], ["Si", 0.3333, 0.3333, 0.4966], ["Si", 0.5, 0.6667, 0.4966], ["Si", 0.5, 0.1667, 0.4966], ["Si", 0.6667, 0.5, 0.4966], ["Si", 0.8333, 0.8333, 0.4966], ["Si", 0.6667, 1.0, 0.4966], ["Si", 0.8333, 0.3333, 0.4966], ["Si", 0.0, 0.6667, 0.4966], ["Si", 0.0, 0.1667, 0.4966], ["C", 0.1667, 0.6667, 0.4826], ["C", 0.3333, 0.0, 0.4826], ["C", 0.1667, 0.1667, 0.4826], ["C", 0.3333, 0.5, 0.4826], ["C", 0.5, 0.8333, 0.4826], ["C", 0.5, 0.3333, 0.4826], ["C", 0.6667, 0.6667, 0.4826], ["C", 0.8333, 0.0, 0.4826], ["C", 0.6667, 0.1667, 0.4826], ["C", 0.8333, 0.5, 0.4826], ["C", 0.0, 0.8333, 0.4826], ["C", 0.0, 0.3333, 0.4826], ["Si", 0.1667, 0.6667, 0.4407], ["Si", 0.3333, 0.0, 0.4407], ["Si", 0.1667, 0.1667, 0.4407], ["Si", 0.3333, 0.5, 0.4407], ["Si", 0.5, 0.8333, 0.4407], ["Si", 0.5, 0.3333, 0.4407], ["Si", 0.6667, 0.6667, 0.4407], ["Si", 0.8333, 0.0, 0.4407], ["Si", 0.6667, 0.1667, 0.4407], ["Si", 0.8333, 0.5, 0.4407], ["Si", 0.0, 0.8333, 0.4407], ["Si", 0.0, 0.3333, 0.4407], ["C", 1.0, 0.5, 0.4269], ["C", 0.1667, 0.8333, 0.4269], ["C", 0.0, 0.0, 0.4269], ["C", 0.1667, 0.3333, 0.4269], ["C", 0.3333, 0.6667, 0.4269], ["C", 0.3333, 0.1667, 0.4269], ["C", 0.5, 0.5, 0.4269], ["C", 0.6667, 0.8333, 0.4269], ["C", 0.5, 1.0, 0.4269], ["C", 0.6667, 0.3333, 0.4269], ["C", 0.8333, 0.6667, 0.4269], ["C", 0.8333, 0.1667, 0.4269], ["Si", 1.0, 0.5, 0.3848], ["Si", 0.1667, 0.8333, 0.3848], ["Si", 0.0, 0.0, 0.3848], ["Si", 0.1667, 0.3333, 0.3848], ["Si", 0.3333, 0.6667, 0.3848], ["Si", 0.3333, 0.1667, 0.3848], ["Si", 0.5, 0.5, 0.3848], ["Si", 0.6667, 0.8333, 0.3848], ["Si", 0.5, 1.0, 0.3848], ["Si", 0.6667, 0.3333, 0.3848], ["Si", 0.8333, 0.6667, 0.3848], ["Si", 0.8333, 0.1667, 0.3848], ["C", 0.1667, 0.6667, 0.3708], ["C", 0.3333, 0.0, 0.3708], ["C", 0.1667, 0.1667, 0.3708], ["C", 0.3333, 0.5, 0.3708], ["C", 0.5, 0.8333, 0.3708], ["C", 0.5, 0.3333, 0.3708], ["C", 0.6667, 0.6667, 0.3708], ["C", 0.8333, 0.0, 0.3708], ["C", 0.6667, 0.1667, 0.3708], ["C", 0.8333, 0.5, 0.3708], ["C", 0.0, 0.8333, 0.3708], ["C", 0.0, 0.3333, 0.3708], ["H", 0.1667, 0.6667, 0.3471], ["H", 0.3333, 0.0, 0.3471], ["H", 0.1667, 0.1667, 0.3471], ["H", 0.3333, 0.5, 0.3471], ["H", 0.5, 0.8333, 0.3471], ["H", 0.5, 0.3333, 0.3471], ["H", 0.6667, 0.6667, 0.3471], ["H", 0.8333, 0.0, 0.3471], ["H", 0.6667, 0.1667, 0.3471], ["H", 0.8333, 0.5, 0.3471], ["H", 0.0, 0.8333, 0.3471], ["H", 0.0, 0.3333, 0.3471], ["Si", 0.9993, 0.5032, 0.0001], ["Si", 0.1612, 0.8286, 0.9983], ["Si", 0.0057, 0.0015, 0.9999], ["Si", 0.1685, 0.3353, 0.9987], ["Si", 0.3345, 0.6721, 0.9995], ["Si", 0.3345, 0.166, 0.9977], ["Si", 0.495, 0.4975, 0.0005], ["Si", 0.6641, 0.8315, 0.9982], ["Si", 0.5044, 0.0009, 0.9986], ["Si", 0.6717, 0.3407, 0.0007], ["Si", 0.8288, 0.6674, 0.0006], ["Si", 0.8326, 0.1679, 0.008], ["C", 0.1665, 0.6672, 0.0139], ["C", 0.3334, 0.9982, 0.0116], ["C", 0.1699, 0.1696, 0.0132], ["C", 0.3309, 0.5023, 0.0139], ["C", 0.5024, 0.8356, 0.0136], ["C", 0.4995, 0.3321, 0.0136], ["C", 0.6628, 0.6669, 0.014], ["C", 0.8337, 0.9995, 0.0127], ["C", 0.6663, 0.1689, 0.0146], ["C", 0.8358, 0.5047, 0.0149], ["C", 0.9985, 0.8333, 0.014], ["C", 0.0009, 0.3349, 0.0135], ["Si", 0.1666, 0.6673, 0.0555], ["Si", 0.3329, 0.9991, 0.0546], ["Si", 0.1684, 0.1676, 0.0553], ["Si", 0.3329, 0.5003, 0.0555], ["Si", 0.4999, 0.833, 0.0554], ["Si", 0.4994, 0.3329, 0.0554], ["Si", 0.6652, 0.6665, 0.0556], ["Si", 0.833, 0.9989, 0.0563], ["Si", 0.6657, 0.1668, 0.0567], ["Si", 0.8341, 0.5017, 0.0561], ["Si", 0.0003, 0.8331, 0.0556], ["Si", 0.0009, 0.3343, 0.0565], ["C", 0.1667, 0.5, 0.0698], ["C", 0.3333, 0.8333, 0.0698], ["C", 0.1667, 1.0, 0.0698], ["C", 0.3333, 0.3333, 0.0698], ["C", 0.5, 0.6667, 0.0698], ["C", 0.5, 0.1667, 0.0698], ["C", 0.6667, 0.5, 0.0698], ["C", 0.8333, 0.8333, 0.0698], ["C", 0.6667, 1.0, 0.0698], ["C", 0.8333, 0.3333, 0.0698], ["C", 0.0, 0.6667, 0.0698], ["C", 0.0, 0.1667, 0.0698], ["Si", 0.1667, 0.5, 0.1118], ["Si", 0.3333, 0.8333, 0.1118], ["Si", 0.1667, 1.0, 0.1118], ["Si", 0.3333, 0.3333, 0.1118], ["Si", 0.5, 0.6667, 0.1118], ["Si", 0.5, 0.1667, 0.1118], ["Si", 0.6667, 0.5, 0.1118], ["Si", 0.8333, 0.8333, 0.1118], ["Si", 0.6667, 1.0, 0.1118], ["Si", 0.8333, 0.3333, 0.1118], ["Si", 0.0, 0.6667, 0.1118], ["Si", 0.0, 0.1667, 0.1118], ["C", 0.1667, 0.6667, 0.1258], ["C", 0.3333, 0.0, 0.1258], ["C", 0.1667, 0.1667, 0.1258], ["C", 0.3333, 0.5, 0.1258], ["C", 0.5, 0.8333, 0.1258], ["C", 0.5, 0.3333, 0.1258], ["C", 0.6667, 0.6667, 0.1258], ["C", 0.8333, 0.0, 0.1258], ["C", 0.6667, 0.1667, 0.1258], ["C", 0.8333, 0.5, 0.1258], ["C", 0.0, 0.8333, 0.1258], ["C", 0.0, 0.3333, 0.1258], ["Si", 0.1667, 0.6667, 0.1677], ["Si", 0.3333, 0.0, 0.1677], ["Si", 0.1667, 0.1667, 0.1677], ["Si", 0.3333, 0.5, 0.1677], ["Si", 0.5, 0.8333, 0.1677], ["Si", 0.5, 0.3333, 0.1677], ["Si", 0.6667, 0.6667, 0.1677], ["Si", 0.8333, 0.0, 0.1677], ["Si", 0.6667, 0.1667, 0.1677], ["Si", 0.8333, 0.5, 0.1677], ["Si", 0.0, 0.8333, 0.1677], ["Si", 0.0, 0.3333, 0.1677], ["C", 1.0, 0.5, 0.1816], ["C", 0.1667, 0.8333, 0.1816], ["C", 0.0, 0.0, 0.1816], ["C", 0.1667, 0.3333, 0.1816], ["C", 0.3333, 0.6667, 0.1816], ["C", 0.3333, 0.1667, 0.1816], ["C", 0.5, 0.5, 0.1816], ["C", 0.6667, 0.8333, 0.1816], ["C", 0.5, 1.0, 0.1816], ["C", 0.6667, 0.3333, 0.1816], ["C", 0.8333, 0.6667, 0.1816], ["C", 0.8333, 0.1667, 0.1816], ["Si", 1.0, 0.5, 0.2236], ["Si", 0.1667, 0.8333, 0.2236], ["Si", 0.0, 0.0, 0.2236], ["Si", 0.1667, 0.3333, 0.2236], ["Si", 0.3333, 0.6667, 0.2236], ["Si", 0.3333, 0.1667, 0.2236], ["Si", 0.5, 0.5, 0.2236], ["Si", 0.6667, 0.8333, 0.2236], ["Si", 0.5, 1.0, 0.2236], ["Si", 0.6667, 0.3333, 0.2236], ["Si", 0.8333, 0.6667, 0.2236], ["Si", 0.8333, 0.1667, 0.2236], ["C", 0.1667, 0.6667, 0.2376], ["C", 0.3333, 0.0, 0.2376], ["C", 0.1667, 0.1667, 0.2376], ["C", 0.3333, 0.5, 0.2376], ["C", 0.5, 0.8333, 0.2376], ["C", 0.5, 0.3333, 0.2376], ["C", 0.6667, 0.6667, 0.2376], ["C", 0.8333, 0.0, 0.2376], ["C", 0.6667, 0.1667, 0.2376], ["C", 0.8333, 0.5, 0.2376], ["C", 0.0, 0.8333, 0.2376], ["C", 0.0, 0.3333, 0.2376], ["H", 0.1667, 0.6667, 0.2614], ["H", 0.3333, 0.0, 0.2614], ["H", 0.1667, 0.1667, 0.2614], ["H", 0.3333, 0.5, 0.2614], ["H", 0.5, 0.8333, 0.2614], ["H", 0.5, 0.3333, 0.2614], ["H", 0.6667, 0.6667, 0.2614], ["H", 0.8333, 0.0, 0.2614], ["H", 0.6667, 0.1667, 0.2614], ["H", 0.8333, 0.5, 0.2614], ["H", 0.0, 0.8333, 0.2614], ["H", 0.0, 0.3333, 0.2614], ["O", 0.1665, 0.344, 0.9625], ["O", 0.7576, 0.5772, 0.8965], ["Y", 0.9272, 0.612, 0.9308], ["B", 0.603, 0.3661, 0.7171], ["O", 0.3536, 0.3785, 0.8739], ["O", 0.7294, 0.5147, 0.7839], ["Y", 0.6769, 0.298, 0.8007], ["Y", 0.2187, 0.1703, 0.7471], ["Y", 0.1894, 0.4942, 0.7936], ["Y", 0.385, 0.3283, 0.6774], ["B", 0.8754, 0.2755, 0.9069], ["O", 0.9814, 0.1052, 0.7601], ["Y", 0.3009, 0.0489, 0.822], ["O", 0.6197, 0.6134, 0.8474], ["O", 0.9735, 0.4574, 0.776], ["O", 0.6694, 0.8333, 0.9614], ["O", 0.6925, 0.3492, 0.9656], ["O", 0.5261, 0.3544, 0.9158], ["O", 0.1395, 0.8122, 0.9623], ["O", 0.5431, 0.1504, 0.879], ["O", 0.0132, 0.0033, 0.9642], ["Y", 0.8899, 0.997, 0.9272], ["O", 0.0131, 0.9231, 0.836], ["O", 0.7325, 0.1365, 0.7789], ["B", 0.3435, 0.8367, 0.6542], ["B", 0.3315, 0.99, 0.748], ["Y", 0.9479, 0.6561, 0.7717], ["O", 0.9533, 0.6783, 0.8433], ["O", 0.6709, 0.8796, 0.8191], ["O", 0.1705, 0.4857, 0.8439], ["O", 0.8191, 0.0936, 0.7078], ["O", 0.3332, 0.1648, 0.6456], ["O", 0.4794, 0.4878, 0.9648], ["Y", 0.003, 0.1664, 0.6746], ["Y", 0.658, 0.0352, 0.8566], ["Y", 0.8246, 0.476, 0.6764], ["O", 0.5023, 0.5117, 0.6456], ["O", 0.3391, 0.7013, 0.6415], ["O", 0.2096, 0.9519, 0.7305], ["Y", 0.6351, 0.9922, 0.676], ["Y", 0.6352, 0.6238, 0.9322], ["B", 0.0295, 0.8052, 0.8282], ["O", 0.7792, 0.1299, 0.9126], ["O", 0.6639, 0.8466, 0.644], ["O", 0.1233, 0.1397, 0.9083], ["O", 0.1197, 0.8192, 0.8051], ["O", 0.3213, 0.7006, 0.7771], ["O", 0.8373, 0.6581, 0.6463], ["Y", 0.6361, 0.653, 0.7974], ["Y", 0.8277, 0.7698, 0.8705], ["O", 0.884, 0.8165, 0.7032], ["O", 0.217, 0.222, 0.815], ["Y", 0.4983, 0.8391, 0.9264], ["O", 0.4595, 0.284, 0.7242], ["O", 0.3916, 0.9835, 0.9143], ["O", 0.8251, 0.3707, 0.9079], ["O", 0.8224, 0.1523, 0.6458], ["Y", 0.1742, 0.5238, 0.9337], ["Y", 0.8863, 0.2597, 0.7448], ["O", 0.7009, 0.8242, 0.9034], ["Y", 0.4155, 0.7379, 0.7303], ["O", 0.7183, 0.3415, 0.7208], ["O", 0.3489, 0.8221, 0.6853], ["O", 0.1995, 0.3833, 0.75], ["Y", 0.983, 0.4996, 0.864], ["Y", 0.5855, 0.3929, 0.8686], ["Y", 0.803, 0.9013, 0.7363], ["O", 0.1733, 0.3478, 0.6468], ["O", 0.4843, 0.8384, 0.876], ["O", 0.2835, 0.0174, 0.8711], ["Y", 0.9036, 0.0167, 0.8058], ["Y", 0.5967, 0.2041, 0.9306], ["O", 0.6316, 0.4845, 0.6979], ["O", 0.5124, 0.0552, 0.8216], ["O", 0.5367, 0.0142, 0.963], ["O", 0.5948, 0.7786, 0.7609], ["Y", 0.5303, 0.9216, 0.7876], ["O", 0.6091, 0.8106, 0.7027], ["O", 0.0034, 0.5021, 0.964], ["O", 0.0614, 0.3731, 0.7068], ["O", 0.0189, 0.331, 0.8985], ["O", 0.3153, 0.5183, 0.7059], ["O", 0.3998, 0.5879, 0.914], ["O", 0.4673, 0.3005, 0.8207], ["O", 0.035, 0.6426, 0.6976], ["Y", 0.4153, 0.6096, 0.8639], ["O", 0.3316, 0.162, 0.9609], ["O", 0.469, 0.9692, 0.6427], ["O", 0.9629, 0.8378, 0.9119], ["O", 0.202, 0.8295, 0.6447], ["B", 0.1929, 0.4193, 0.7213], ["O", 0.993, 0.4907, 0.6439], ["Y", 0.0959, 0.8701, 0.6866], ["Y", 0.1703, 0.5699, 0.6747], ["B", 0.4038, 0.0429, 0.8861], ["O", 0.0047, 0.9946, 0.6469], ["O", 0.3424, 0.0762, 0.7724], ["Y", 0.6818, 0.6934, 0.6739], ["O", 0.8597, 0.8099, 0.7784], ["O", 0.4334, 0.9499, 0.7431], ["O", 0.3383, 0.6893, 0.9633], ["O", 0.8995, 0.123, 0.8471], ["O", 0.8099, 0.6605, 0.9646], ["O", 0.7653, 0.3586, 0.8433], ["O", 0.6647, 0.3269, 0.6457], ["B", 0.3616, 0.3371, 0.8143], ["Y", 0.1798, 0.9715, 0.928], ["O", 0.1029, 0.6317, 0.903], ["Y", 0.1223, 0.2435, 0.865], ["Y", 0.3252, 0.3297, 0.9284], ["O", 0.3931, 0.4723, 0.8051], ["O", 0.178, 0.1751, 0.701]]}, "definitions": "The barrier for holes is the channel's valence edge less the insulator's, and that for electrons is the insulator's conduction edge less the channel's. By our own rule, the glass's valence edge passes over one filled level for every 20 anions, which in oxides usually puts it 0.2 to 0.7 eV under the highest, and with nitrogen can put it further. Its conduction edge passes over up to as many empty levels that are spread over fewer than ten atoms.", "run_times": ["r²SCAN and HSE06 on the channel's crystal (8 atoms): 8 s on 16 vCPUs (Intel Xeon).", "melt, quench and vibrations of the glass with PET-MAD, 6 runs (100 atoms): 907 to 968 s each on 4 vCPUs (Intel Xeon).", "r²SCAN relaxation of the glass in the DFT code, 6 runs (100 atoms): 92 to 464 s each on 16 vCPUs (AMD EPYC, Intel Xeon).", "levels of the glass in the DFT code, once with HSE06 and twice with dielectric-dependent PBE0, 6 runs (100 atoms): 196 to 310 s each on 16 vCPUs (AMD EPYC, Intel Xeon).", "melt and quench of the insulator on the channel with PET-MAD, 10 runs (280 atoms): 703 to 1,833 s each on 16 vCPUs (AMD EPYC).", "r²SCAN relaxation of the stack in the DFT code, 10 runs (376 atoms): 178 to 495 s each on 16 vCPUs (AMD EPYC, Intel Xeon)."]}